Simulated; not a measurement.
{"formula": "Mo2Pd4Pt3", "space_group": "P-1", "property": "optical response and colour of a metal", "method": {"name": "r²SCAN", "program": "dft", "known_error": "In our tests on 21 metals, its reflectance near 633 nm missed the measured one by 4 percentage points in the median, but by 19 to 28 in copper, TiN and AuAl₂, and in an earlier test by 38 in VN."}, "notes": ["The spectrum is that of independent particles, without local fields or spin–orbit coupling. The free electrons' damping isn't calculated, but taken as 0.1 eV. The transitions between bands are smeared by 0.1 eV, and their lifetimes, which would smooth peaks and dips, are left out.", "A reflectance is a flat surface's at normal incidence, and the colour is that of its mirror reflection in daylight. They and ε are means over polarisations. The film is free-standing and has that mean ε, and the sunlight is AM1.5G. The sphere is far smaller than the wavelength, and a value for a range is a mean over photon energy.", "The lowest plasmon is taken as the first energy at which ε₁ rises through zero with an ε₂ under 2, or under 5 if that zero is sharp."], "structure": {"cell": {"a": 4.803, "b": 4.831, "c": 6.131, "alpha": 82.74, "beta": 75.09, "gamma": 80.61}, "sites": [["Mo", "2i", 0.4459, 0.8994, 0.2157], ["Pd", "2i", 0.2289, 0.4436, 0.1148], ["Pd", "2i", 0.3364, 0.6628, 0.6674], ["Pt", "1a", 0, 0, 0], ["Pt", "2i", 0.117, 0.2126, 0.5607]], "relaxed_in": "r²SCAN", "starting_structure": "a calculated one from the Alexandria database"}, "values": {"unscreened_plasma_energy_of_free_electrons_eV": 3.44, "least_unscreened_plasma_energy_over_polarisations_eV": 2.99, "polarisation_of_plasmon_and_onset": "in the direction in which the crystal conducts best", "lowest_plasmon_eV": null, "interband_onset_eV": null, "reflectance_percent": {"450 nm": 70, "550 nm": 69, "633 nm": 69, "650 nm": 68}, "permittivity_at_633_nm": {"ε1": -9.0, "ε2": 44}, "interband_ε2": {"0.5 eV": 120, "0.75 eV": 87, "1 eV": 73, "1.25 eV": 61, "1.5 eV": 52, "2 eV": 43, "3 eV": 21, "5 eV": 6.3}, "plasmonic_quality_−ε1/ε2_at_633_nm": 0.2, "colour_CIELAB": {"L*": 86, "a*": 0, "b*": -1, "C*": 1}, "sunlight_absorbed_by_an_opaque_piece_percent": 30, "daylight_through_a_10_nm_film_percent": 9, "width_of_hyperbolic_range_eV": 0.0, "absorption_of_a_small_sphere_in_water_um2_per_um3": {"400 to 700 nm": 7.9, "700 to 1350 nm": 2.5}, "mean_interband_ε2_from_800_to_2500_nm": 75}, "ground_state": {"method": "r²SCAN", "program": "dft", "energy_above_hull_meV_per_atom": 62, "magnetic_order": "none"}, "notes_on_the_results": {"notes": ["The free electrons' plasma energy is 3.44 eV (3.8 at 19° from a, 3.5 at 17° from c and 3.0 at 16° from b). The plasmon is given for light polarised in the direction in which the crystal conducts best. That polarisation's ε₁ first rises through zero at 8.96 eV, but with an ε₂ of 2.6 that is too damped to count as a plasmon. With such a loss a zero counts only if its width is under a fifth of its energy, and this one's width is 7.15 eV. That polarisation has no plasmon up to 24 eV.", "For light polarised in the direction in which the crystal conducts best, the ε₂ of the transitions between bands is already over 1 at 0.3 eV, the lowest energy that is looked at, so no onset is given.", "At 633 nm, depending on the polarisation, the reflectance runs from 67 to 70%, a contrast of 3 points.", "The absorption of a small sphere of it in water has no strong, clear peak between 0.5 and 5 eV, but rises to 76 μm² per μm³ by 5 eV. The sphere's plasmon needs ε₁ near −3.5 and a small ε₂.", "From 0.32 eV to 1.82 eV, ε₁ is negative for one polarisation and positive for another. But to count as hyperbolic it has to be larger in size than ε₂ in both, and no such range is 0.05 eV wide. Within that stretch it comes nearest at 0.57 eV, where ε is −36 + 119i at 20° from a and 24 + 109i at 23° from b."]}, "run_times": {"this_property": ["r²SCAN single point with independent-particle optics (9 atoms, 480 k-points, 240-point k-mesh for the optics, 166 bands, k·p interpolation between the k-points): 53 s on 16 vCPUs (AMD EPYC)."]}}